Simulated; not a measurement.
{"formula": "RhAs", "space_group": "P4/nmm", "property": "band gap", "method": {"name": "HSE06, without phonons or spin–orbit coupling", "program": "dft", "known_error": "In our tests HSE06 closed several narrow gaps, of up to 0.3 eV, and an optical one of 0.75 eV. A zero can also be false where the real crystal has a lower symmetry."}, "values": {"band_gap_eV": 0.0}, "measured": ["Measured on AsRh (B31, Pnma): band gap 0 eV (a metal, no gap)."], "structure": {"origin_choice": 2, "cell": {"a": 3.474, "c": 5.068}, "sites": [["Rh", "2c", 0.25, 0.25, 0.1746], ["As", "2c", 0.25, 0.25, 0.6888]], "relaxed_in": "r²SCAN", "starting_structure": "a calculated one from the Alexandria database"}, "ground_state": {"method": "r²SCAN", "program": "dft", "energy_above_hull_meV_per_atom": 137, "band_gap_eV": 0.0, "magnetic_order": "none"}, "notes_on_the_results": {"notes": ["The remaining notes are on the crystal's structure and ground state.", "Another structure of this formula, a measured one (COD 9017395) in space group Pnma, lies 113 meV per atom below the crystal."]}, "run_times": {"this_property": ["HSE06 single point with band energies (4 atoms, 256 k-points, bands at 4 k-points): 16 s on 16 vCPUs (Intel Xeon)."]}}